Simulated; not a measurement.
{"formula": "In2O3", "space_group": "R-3c", "property": "point defect", "of": {"defect": "interstitial O"}, "method": {"name": "HSE06 supercell at one k-point, with the atoms held where r²SCAN left them after a search in PBEsol, and corrected for its size", "program": "VASP 6.6.1, with our DFT code for the band gap and the permittivities, and pydefect 0.10.1 for the correction", "known_error": "This sort of defect wasn't checked systematically, but donors' levels deeper than 0.1 eV were 0.3 eV from measured ones on average, and anion vacancies' 0.5 eV."}, "notes": ["Charges from +2 to −2 were calculated, in a supercell of 60 atoms whose images lie 9.7 Å apart. There, at one mean-value k-point, away from Γ, VASP relaxed 18 defect structures with PBEsol, and then, with r²SCAN, the best at each charge that the defect held. A relaxation stops, often at its first step in the second functional, once it is predicted to gain under 4 meV more in the first or 8 meV in the second, and that gain is counted. One that runs out of steps may have up to 50 meV left. The size correction (after Kumagai and Oba) uses a static permittivity of 11.1 to 14.0 by axis.", "VASP then ran HSE06 on six of the defect's structures and on the perfect cell, with the atoms held. Those are the states that were stable in r²SCAN or might become so, and the hybrid hasn't tested any other charge. The valence-band top is the perfect cell's highest level, moved by r²SCAN's step from its k-point to the true top, and the gap of 2.7 eV is HSE06's by our DFT code.", "Each charge's spin was chosen in PBEsol, at a k-point that splits degenerate levels, so a higher one may be the true one. Only the nearest neighbours are listed, so longer bonds may be left out.", "The remaining notes are on the crystal's structure and ground state.", "The measured crystal that matches it was made under high pressure, and may be only metastable at normal pressure.", "A real form can lie above another if it is made at high pressure or temperature. DFT can also misrank two forms, as r²SCAN puts rutile above anatase, and hcp Co above bcc.", "The gap of an oxide of Zn, Cd, In or tetravalent Sn in r²SCAN is often half the real one."], "caution": "Some of these results are doubtful; see the notes after them.", "values": {"host_band_gap_eV": 2.74, "stable_charges": [2, 1, 0], "transition_levels": [{"charges": "+2/+1", "above_valence_band_eV": 0.09, "below_conduction_band_eV": 2.65}, {"charges": "+1/0", "above_valence_band_eV": 0.91, "below_conduction_band_eV": 1.83}]}, "structure": {"cell": {"a": 5.508, "c": 14.561}, "sites": [["In", "12c", 0, 0, 0.143], ["O", "18e", 0.2966, 0, 0.25]], "relaxed_in": "r²SCAN", "starting_structure": "a measured one from the Crystallography Open Database"}, "ground_state": {"method": "r²SCAN", "program": "our DFT code", "energy_above_hull_meV_per_atom": 21, "magnetic_order": "none"}, "notes_on_the_results": {"notes": ["As the Fermi level rises through the gap, the defect's charge goes from +2 to +1, then 0. (+2/+1) lies 0.09 eV above the valence-band top and 2.65 eV below the conduction-band bottom. (+1/0) lies 0.91 eV above the valence-band top and 1.83 eV below the conduction-band bottom. No negative state was found to be stable in the gap (though the crossing (0/−2) lies only 0.21 eV inside the conduction band).", "Counting from the valence-band top, the study from r²SCAN's energies, in the same gap, has (+2/+1) at 0.46 eV; (+1/0) at 1.06 eV.", "At a charge of 0, it has 1 O at 1.55 Å, and one O atom has moved 0.8 Å away from it. At a charge of +1, with one unpaired electron and 79% of the atoms' spin on two O, it has 1 O at 1.43 Å, and one O atom has moved 0.7 Å away from it. At a charge of +2, with two unpaired electrons and 55% of the atoms' spin on two O, it has 1 O at 1.40 Å.", "At a charge of +1, HSE06 leaves a force of 2.4 eV/Å, net of any in the perfect cell, on an atom, so that state might gain up to some tenths of an eV by relaxing.", "That near the valence-band top, and at so high a charge, (+2/+1) may not lie in the gap at all, given the error of the correction for the cell's size.", "In the study in r²SCAN, the last hole at a charge of +2 is bound hardly more deeply, if at all, than one that traps itself in the perfect crystal, which gains 0.34 eV with its self-interaction avoided. So it may belong or pass to the host, and that charge may not be stable. HSE06 often makes so wide a gap too narrow, by a few tenths of an eV or, in the widest, by over 2 eV, so levels may lie further from one edge or both than is given, and one just inside the true gap may be missed.", "The remaining notes are on the crystal's structure and ground state.", "The crystal lies 21 meV per atom above another structure of this formula, a measured one (COD 2310009) in space group Ia-3."]}, "run_times": {"this_property": ["Our DFT code, r²SCAN single point (10 atoms, 4×4×4 k-mesh): 6 s on 4 vCPUs (Intel Xeon Platinum 8488C).", "Our DFT code, HSE06 single point with band energies, 2 runs (10 atoms, 4×4×4 k-mesh, bands at 1 k-point): 9 to 13 s each on 16 vCPUs (AMD EPYC).", "Our DFT code, r²SCAN single point with band energies (10 atoms, 196 k-points, bands at 4 k-points): 11 s on 4 vCPUs (Intel Xeon).", "Our DFT code, r²SCAN DFPT Γ-point phonons, permittivity and Born charges with their ground state (10 atoms, 5×5×5 k-mesh, further k-points of its own for the field's response): 52 s on 4 vCPUs (Intel Xeon 6975P-C).", "pydefect, finite-size charge corrections, 30 runs: 2 to 4 s each on 4 vCPUs, summing to 66 s.", "Its runs, timed or not, include those on the perfect crystal, and the semilocal search for the defect's structures."]}}